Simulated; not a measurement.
{"title": "On amorphous HfO₂ with 6.7 F per nm², one Hf atom takes 2 I in exchange for the surface's halide", "sort": "ligand exchange", "process": "A model of a step in thermal atomic layer etching. Materials and reagents are varied systematically, so this pair needn't be a known or workable etch.", "surface": "amorphous HfO₂ with 6.7 F per nm². The reacting atom is one of the top Hf atoms, chosen for its bonds to F. As prepared it has 5 F and 1 O as neighbours, of which 1 F is terminal. But the starting surface here is a rebuilt form that a search found, 0.21 eV below the prepared one in r²SCAN+rVV10, in which the Hf atom has 5 F and 1 O as neighbours. An O and an F beside that atom have traded sites.", "notation": "Each energy is that of its equation's right side less the left, so it's negative where energy is released. What isn't in square brackets is a gas.", "series": [{"series": "On fluorides and fluorinated surfaces, a metal atom takes 2 I in exchange for the surface's halide", "what_changes": "the surface", "here": "amorphous HfO₂ with 6.7 F per nm²"}, {"series": "On surfaces of HfO₂ that end in a halide, a metal atom takes 2 I in exchange for the surface's halide", "what_changes": "the face or the site", "here": "amorphous HfO₂ with 6.7 F per nm²"}, {"series": "On amorphous HfO₂ with 6.7 F per nm², one Hf atom takes 2 of an anionic ligand in exchange for the surface's halide", "what_changes": "the ligand", "here": "I"}, {"series": "On amorphous HfO₂ with 6.7 F per nm², one Hf atom takes one I after another", "what_changes": "their number", "here": 2}], "method": {"slab": "The slab was cut from a glass that the learned potential PET-MAD-S 1.6 quenched from the melt, and that r²SCAN+rVV10 relaxed to zero stress. Its lower part is held, and carries three split water molecules. That potential placed the water, and annealed the slab, and r²SCAN+rVV10 then chose among several forms. The top's F atoms took the places of the hydroxyls from four split water molecules. For this record DFT relaxed all but the 49 held atoms of the slab's 97 (Hf₂₈H₆O₅₅F₈), in a periodic cell of 11.05 by 10.82 Å at 92° (1.19 nm²) that is 32.5 Å high.", "dft": "Plane-wave PAW DFT in our DFT code, with a cutoff of 570 eV (around which the plane waves fade out), the Γ point alone, Gaussian smearing of 0.02 eV and a dipole correction. Each gas is one molecule in a box, at the same cutoff. Structures were converged on r²SCAN+rVV10's own forces, to 0.03 eV/Å unless a doubt says otherwise, by our optimiser, in which a learned potential only chooses the next point. Each energy is then a single point with a search for lower electronic states, magnetic ones included. The values in HSE06-D3(BJ), rev-vdW-DF2, RPBE and ωB97M-V are such single points on r²SCAN+rVV10's structures, and not those methods' own minima or saddles. RPBE has no dispersion term, so can put a state that dispersion binds, as it does a large adsorbed molecule, far too high.", "search": "Each changed surface was searched with the potential PET-MAD-S 1.6, learned from r²SCAN without spin, with D3(BJ) added, in 144 to 528 relaxations from random starts, short hot dynamics, ligands placed anew and hops of anions. Only forms in which every ligand is whole and bonded to the reacting atom, and no other metal atom has moved by over 1.6 Å, were counted. Those counts include a deeper search, from new starts and with more moves of anions, for the surface with 2 I on its Hf atom and 2 F fewer and the surface without its Hf atom and 4 F. The vacancy was also searched without the limit on moves, which gained 0.1 eV at most. More starts were then made from these states' forms and their relatives' (with other ligands, or more or fewer, on this slab or a like one), and most were first relaxed and ranked with a second learned potential. Such a start led DFT to the given form of [the starting surface], [the surface with 1 I on its Hf atom and 1 F fewer] and [the surface with 2 I on its Hf atom and 2 F fewer]. This record's counts and times leave out that ranking, and the starts that weren't kept. Molecules' shapes and spins were searched with the learned potential OrbMol-v2. DFT relaxed the lowest one or few of each, and its own lowest is given. A lower form may exist."}, "known_errors": ["This sort missed our check against the temperatures at which chlorosilanes and TiCl₄ begin to etch fluoride powders, which tests only an order. Over 17 cases, the energy of an atom's whole removal from one flat face in r²SCAN+rVV10 put 28 of 38 like pairs (74%) in the measured order, where the mark was 75% and chance gives 50%. Those cases rest on seven slabs, and no other ligand or sort of surface was tested.", "A search with twice the effort and another seed led DFT to a form of one of the changed surfaces over 0.1 eV lower in 11 of 46 repeated cases (by up to 1.33 eV). Those repeats were made without any deeper search. On halides, slabs with 1.5 to 2.1 times the atoms changed 12 cases' energies by 0.076 eV on average (2.1% of their mean size), and by at most 0.22. VASP, on the same structures and where it found the same total moments, changed 26 cases' energies by 0.035 eV on average (1.3% of their mean size), and by at most 0.18. A finer k-mesh changed 24 cases' energies by 0.007 eV on average (0.2% of their mean size), and by at most 0.08.", "With two or more ligands on the atom, one search alone can miss a far lower form. ", "Molecules and crystals passed our check of the changes between like cases, against measured or tabulated enthalpies, which include the vibrations that these energies lack. r²SCAN+rVV10's mean errors, with their shares of the enthalpies' mean size, were 0.17 eV (5%) for 19 sublimations of halides, 0.10 eV (9%) for 13 gaseous dimers and adducts, 0.31 eV (33%) for 9 gas reactions that each exchange two to four F for Cl (half of it from InF₃ alone) and 0.33 eV (35%) for 4 reactions that form gaseous acetylacetonates. In the first two groups its values mostly lie above the enthalpies. On r²SCAN+rVV10's structures the four shares were 4, 8, 50 and 52% in HSE06-D3(BJ); 11, 10, 39 and 46% in rev-vdW-DF2; 43, 42, 41 and 53% in RPBE; 4, 5, 35 and 24% in ωB97M-V.", "Energies are electronic ones, extrapolated to no smearing, with no zero-point, thermal or entropy terms and no spin–orbit coupling. They hold for this slab and coverage, and the slab's size wasn't varied for this case.", "These are differences between minima. No barrier was calculated, nor any decomposition of the ligands, and each gas is the one written molecule, though some would condense or form larger ones."], "doubts": ["This is one patch of 1.2 nm² of one glass, whose sites differ from each other and from other patches'."], "values": [{"quantity": "energy to take up the last ligand from its acid", "definition": "[the surface with 1 I on its Hf atom and 1 F fewer] + HI → [the surface with 2 I on its Hf atom and 2 F fewer] + HF", "eV": {"r²SCAN+rVV10": 0.38, "HSE06-D3(BJ)": 0.06, "rev-vdW-DF2": 0.37, "RPBE": 0.42, "ωB97M-V": 0.35}, "agreement": "The 4 methods with dispersion agree on the sign, and span 0.32 eV, or 84% of r²SCAN+rVV10's value. RPBE, without dispersion, has the same sign as r²SCAN+rVV10."}, {"quantity": "energy for the atom to leave with its ligands", "definition": "[the surface with 2 I on its Hf atom and 2 F fewer] → [the surface without its Hf atom and 4 F] + HfF₂I₂", "eV": {"r²SCAN+rVV10": 4.5, "HSE06-D3(BJ)": 4.68, "rev-vdW-DF2": 3.71, "RPBE": 1.88, "ωB97M-V": 4.71}, "agreement": "The 4 methods with dispersion agree on the sign, and span 1.00 eV, or 22% of r²SCAN+rVV10's value. RPBE, without dispersion, has the same sign as r²SCAN+rVV10."}, {"quantity": "energy for the atom to leave as its plain halide", "definition": "[the starting surface] → [the surface without its Hf atom and 4 F] + HfF₄", "eV": {"r²SCAN+rVV10": 4.53, "HSE06-D3(BJ)": 4.27, "rev-vdW-DF2": 3.63, "RPBE": 1.97, "ωB97M-V": 4.66}, "agreement": "The 4 methods with dispersion agree on the sign, and span 1.03 eV, or 23% of r²SCAN+rVV10's value. RPBE, without dispersion, has the same sign as r²SCAN+rVV10."}, {"quantity": "energy of the whole removal from this site", "definition": "[the starting surface] + 2 HI → [the surface without its Hf atom and 4 F] + HfF₂I₂ + 2 HF", "eV": {"r²SCAN+rVV10": 5.17, "HSE06-D3(BJ)": 4.71, "rev-vdW-DF2": 4.36, "RPBE": 2.69, "ωB97M-V": 5.32}, "agreement": "The 4 methods with dispersion agree on the sign, and span 0.96 eV, or 19% of r²SCAN+rVV10's value. RPBE, without dispersion, has the same sign as r²SCAN+rVV10."}, {"quantity": "energy to take up the last ligand from another reagent", "definition": "[the surface with 1 I on its Hf atom and 1 F fewer] + SiI₄ → [the surface with 2 I on its Hf atom and 2 F fewer] + SiFI₃", "eV": {"r²SCAN+rVV10": -0.19, "HSE06-D3(BJ)": -0.32, "rev-vdW-DF2": -0.13, "RPBE": -0.06, "ωB97M-V": -0.22}, "agreement": "The 4 methods with dispersion agree on the sign, and span 0.19 eV, or 100% of r²SCAN+rVV10's value. RPBE, without dispersion, has the same sign as r²SCAN+rVV10."}, {"quantity": "energy of the whole removal from this site by that reagent", "definition": "[the starting surface] + 2 SiI₄ → [the surface without its Hf atom and 4 F] + HfF₂I₂ + 2 SiFI₃", "eV": {"r²SCAN+rVV10": 4.02, "HSE06-D3(BJ)": 3.96, "rev-vdW-DF2": 3.36, "RPBE": 1.72, "ωB97M-V": 4.17}, "agreement": "The 4 methods with dispersion agree on the sign, and span 0.81 eV, or 20% of r²SCAN+rVV10's value. RPBE, without dispersion, has the same sign as r²SCAN+rVV10."}], "notes": ["In the search for the surface with 2 I on its Hf atom and 2 F fewer, the learned potential met a form 0.18 eV below the given one, in which a ligand was no longer bonded to the reacting atom, and which DFT didn't calculate. That form was passed over, so the state may be metastable.", "Around the vacancy, 1 of the surface's own O has changed site. That state's energy includes this, on which the methods can differ much."], "states": {"about": "All of these are r²SCAN+rVV10's, unless a key names another method. An atom's number is its place in the cell, and a bonded neighbour is any atom within about 1.3 times the sum of the covalent radii. A slab's gap and edges are those of the whole thin slab at its k-points, surface states and underside included, so they aren't the material's own. Where a molecule has no bound empty level, its LUMO is a state of its box. The dipole is the whole cell's, and is positive where its positive end is on top. Numbers differ from state to state. Positions are those of the reacting atom, its ligands and their bonded neighbours, or of the atoms around a vacancy, with the vacuum along +z.", "each": [{"state": "the starting surface", "formula": "Hf₂₈H₆O₅₅F₈", "other_starts_relaxed_by_dft_lie_higher_by_eV": [0.21], "bonded_neighbours_Å": {"Hf55": "F97 1.88, F72 2.07, F94 2.12, F96 2.16, F95 2.20, O81 1.94"}, "bonds_that_tie_it_to_the_surface_Å": {"Hf55": [1.94, 2.07, 2.12, 2.16, 2.2]}, "bader_charges_e": {"Hf55": 2.83}, "gap_eV": {"r²SCAN+rVV10": 4.42, "HSE06-D3(BJ)": 5.53}, "band_edges_from_the_vacuum_eV": {"r²SCAN+rVV10": {"highest_filled": -7.47, "lowest_empty": -3.05}, "HSE06-D3(BJ)": {"highest_filled": -8.19, "lowest_empty": -2.66}}, "dipole_e_Å": -0.63, "positions_Å": "Hf55 4.42 5.08 17.03; F72 5.22 3.18 17.17; O81 6.02 6.02 16.47; F94 3.00 6.65 17.15; F95 2.74 3.65 16.98; F96 3.51 5.46 15.11; F97 4.49 5.29 18.90"}, {"state": "the surface with 1 I on its Hf atom and 1 F fewer", "formula": "Hf₂₈H₆O₅₅IF₇", "other_starts_relaxed_by_dft_lie_higher_by_eV": [0.21, 0.25, 0.3, 0.31], "bonded_neighbours_Å": {"Hf55": "F96 1.88, F72 2.02, F94 2.12, F95 2.14, O81 1.91, I97 3.21"}, "bonds_that_tie_it_to_the_surface_Å": {"Hf55": [1.91, 2.02, 2.12, 2.14]}, "ligands'_bonds_to_metal_atoms_Å": ["I: I97–Hf55 3.21, I97–Hf74 3.27, I97–Hf79 2.95"], "rise_from_its_starting_place_Å": 0.09, "bader_charges_e": {"Hf55": 2.77, "I97": -0.59}, "gap_eV": {"r²SCAN+rVV10": 4.47, "HSE06-D3(BJ)": 5.58}, "dipole_e_Å": -0.58}, {"state": "the surface with 2 I on its Hf atom and 2 F fewer", "formula": "Hf₂₈H₆O₅₅I₂F₆", "other_starts_relaxed_by_dft_lie_higher_by_eV": [0.28, 0.28, 0.34, 0.35], "bonded_neighbours_Å": {"Hf55": "F95 1.89, F72 2.02, F94 2.14, O81 1.90, I96 2.92, I97 3.21"}, "bonds_that_tie_it_to_the_surface_Å": {"Hf55": [1.9, 2.02, 2.14]}, "ligands'_bonds_to_metal_atoms_Å": ["I: I96–Hf55 2.92, I96–Hf84 2.95", "I: I97–Hf55 3.21, I97–Hf74 3.24, I97–Hf79 2.97"], "rise_from_its_starting_place_Å": 0.31, "bader_charges_e": {"Hf55": 2.67, "I96": -0.56, "I97": -0.59, "sum over the ligands": -1.16}, "gap_eV": {"r²SCAN+rVV10": 4.47, "HSE06-D3(BJ)": 5.45}, "band_edges_from_the_vacuum_eV": {"r²SCAN+rVV10": {"highest_filled": -7.46, "lowest_empty": -2.99}, "HSE06-D3(BJ)": {"highest_filled": -8.04, "lowest_empty": -2.59}}, "dipole_e_Å": -0.59, "positions_Å": "Hf55 4.78 5.20 17.34; F72 5.51 3.37 16.93; Hf74 4.74 1.52 15.95; Hf79 1.83 3.18 15.09; O81 6.23 6.22 16.64; Hf84 1.88 6.96 15.44; F94 3.60 5.61 15.60; F95 5.27 5.11 19.16; I96 2.86 7.23 18.21; I97 2.61 2.92 17.94"}, {"state": "HI", "formula": "HI", "bonded_neighbours_Å": {"H1": "I2 1.61"}, "bader_charges_e": {"H1": -0.06, "I2": 0.06}}, {"state": "HF", "formula": "HF", "bonded_neighbours_Å": {"H1": "F2 0.92"}, "bader_charges_e": {"H1": 0.72, "F2": -0.72}}, {"state": "the surface without its Hf atom and 4 F", "formula": "Hf₂₇H₆O₅₅F₄", "other_starts_relaxed_by_dft_lie_higher_by_eV": [0.21, 0.35, 0.42], "bonded_neighbours_Å": {"F92": "Hf82 1.91", "Hf82": "F92 1.91, O81 1.96, O67 1.99, O76 2.11, O54 2.18", "Hf77": "O23 2.00, O51 2.01, O73 2.07, O76 2.15, O53 2.24, O64 2.26", "Hf72": "O23 1.98, O57 1.99, O51 2.07, O65 2.08, F80 2.23, F75 2.34", "Hf70": "F69 1.89, O55 2.01, O78 2.05, O60 2.07, O66 2.11", "Hf24": "O44 2.00, O64 2.01, O25 2.02, O51 2.08, O10 2.11, O79 2.23", "O79": "Hf48 1.99, Hf38 2.20, Hf24 2.23", "Hf38": "O34 1.99, O29 2.05, O10 2.09, O55 2.13, O79 2.20, O83 2.29, O44 2.34"}, "gap_eV": {"r²SCAN+rVV10": 4.35, "HSE06-D3(BJ)": 5.45}, "dipole_e_Å": -0.44, "positions_Å": "Hf24 4.00 3.95 12.77; Hf38 6.21 5.76 11.69; Hf70 7.59 6.55 15.21; Hf72 4.60 1.57 15.97; Hf77 2.01 3.12 15.26; O79 4.14 6.14 12.36; Hf82 1.89 7.03 15.51; F92 3.17 6.84 16.91"}, {"state": "HfF₂I₂", "formula": "HfI₂F₂", "bonded_neighbours_Å": {"Hf1": "F3 1.87, F2 1.87, I5 2.68, I4 2.68"}, "bader_charges_e": {"Hf1": 2.42, "F2": -0.68, "F3": -0.68, "I4": -0.54, "I5": -0.54}, "homo_lumo_gap_eV": {"r²SCAN+rVV10": 4.59, "HSE06-D3(BJ)": 5.25}, "positions_Å": "Hf1 7.78 8.17 7.57; F2 8.63 9.60 6.71; F3 6.63 7.38 6.34; I4 6.36 9.11 9.64; I5 9.62 6.38 8.35"}, {"state": "HfF₄", "formula": "HfF₄", "bonded_neighbours_Å": {"Hf1": "F5 1.89, F2 1.89, F4 1.89, F3 1.89"}, "bader_charges_e": {"Hf1": 2.78, "F5": -0.69}}, {"state": "SiI₄", "formula": "SiI₄", "bonded_neighbours_Å": {"Si1": "I5 2.44, I3 2.44, I2 2.44, I4 2.44"}, "bader_charges_e": {"Si1": 2.04, "I5": -0.51}}, {"state": "SiFI₃", "formula": "SiI₃F", "bonded_neighbours_Å": {"Si1": "F2 1.58, I5 2.42, I3 2.42, I4 2.42"}, "bader_charges_e": {"Si1": 2.5, "F2": -0.87, "I5": -0.54}}]}, "run_times": ["r²SCAN+rVV10 relaxation in our DFT code, with the learned potential PET-MAD choosing the steps, 22 runs (92 to 97 atoms): 44 to 158 s each on 16 vCPUs (AMD EPYC, AMD EPYC 9755, Intel Xeon).", "r²SCAN+rVV10 single point in our DFT code, with a search for lower electronic states, 22 runs (92 to 97 atoms): 86 to 315 s each on 16 vCPUs (AMD EPYC, AMD EPYC 9755, Intel Xeon).", "search for low forms with the learned potential PET-MAD and D3(BJ), 6 runs (92 to 97 atoms): 848 to 3,118 s each on 16 vCPUs (AMD EPYC, Intel Xeon).", "search for low forms with the learned potential PET-MAD and D3(BJ), 2 runs (92 to 97 atoms): 1,340 to 1,864 s each on 32 vCPUs (AMD EPYC, Intel Xeon).", "rev-vdW-DF2 single point in our DFT code, with a search for lower electronic states, 5 runs (92 to 97 atoms): 72 to 139 s each on 16 vCPUs (AMD EPYC, AMD EPYC 9755, Intel Xeon 6975P-C).", "RPBE single point in our DFT code, with a search for lower electronic states, 5 runs (92 to 97 atoms): 41 to 122 s each on 16 vCPUs (AMD EPYC, AMD EPYC 9755, Intel Xeon 6975P-C).", "HSE06-D3(BJ) single point in our DFT code, with a search for lower electronic states, 3 runs (97 atoms): 20 to 33 s each on one H100.", "ωB97M-V single point in our DFT code, with a search for lower electronic states, 3 runs (97 atoms): 52 to 64 s each on one H100.", "search for a molecule's low forms with the learned potential OrbMol-v2, 6 runs (2 to 5 atoms): 9 to 16 s each on 8 vCPUs (AMD EPYC, Intel Xeon).", "r²SCAN+rVV10 relaxation of a molecule in our DFT code, with the learned potential OrbMol-v2 choosing the steps, 6 runs (2 to 5 atoms): 12 to 27 s each on 16 vCPUs (AMD EPYC).", "r²SCAN+rVV10 single point of a molecule in our DFT code, with a search for lower electronic states, 6 runs (2 to 5 atoms): 32 to 74 s each on 8 vCPUs (AMD EPYC).", "rev-vdW-DF2 single point of a molecule in our DFT code, with a search for lower electronic states, 6 runs (2 to 5 atoms): 18 to 40 s each on 8 vCPUs (AMD EPYC).", "RPBE single point of a molecule in our DFT code, with a search for lower electronic states, 6 runs (2 to 5 atoms): 9 to 23 s each on 8 vCPUs (AMD EPYC).", "HSE06-D3(BJ) single point of a molecule in our DFT code, with a search for lower electronic states, 2 runs (2 atoms): 19 to 23 s each on 8 vCPUs (AMD EPYC).", "ωB97M-V single point of a molecule in our DFT code, with a search for lower electronic states, 2 runs (2 atoms): 66 to 90 s each on 8 vCPUs (AMD EPYC).", "HSE06-D3(BJ) single point in our DFT code, with a search for lower electronic states (92 atoms): 20 s on one H200.", "ωB97M-V single point in our DFT code, with a search for lower electronic states (92 atoms): 46 s on one H200.", "HSE06-D3(BJ) single point of a molecule in our DFT code, with a search for lower electronic states, 4 runs (5 atoms): 11 to 17 s each on one H200.", "ωB97M-V single point of a molecule in our DFT code, with a search for lower electronic states, 3 runs (5 atoms): 18 to 22 s each on one H200.", "ωB97M-V single point of a molecule in our DFT code, with a search for lower electronic states (5 atoms): 17 s on one H100.", "HSE06-D3(BJ) single point in our DFT code, with a search for lower electronic states (92 atoms): 822 s on 16 vCPUs (AMD EPYC 9755).", "ωB97M-V single point in our DFT code, with a search for lower electronic states (92 atoms): 2,588 s on 16 vCPUs (AMD EPYC)."]}